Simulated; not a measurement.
{"material": "amorphous Nd₂O₃ on monolayer MoTe₂", "family": "amorphous insulators on monolayer channels", "design": {"channel": "MoTe2", "host": "Nd", "guest": null, "share": 0.5, "nitrogen": 0}, "what": "one periodic stack of amorphous Nd₂O₃ and monolayer MoTe₂, with two interfaces", "formula": "Mo12Nd50H8O79Te24", "method": "A stack is periodic, with one perfect trigonal prismatic sheet of 12 formula units between the two faces of a film of the insulator. The film was melted and quenched alone by the learned potential PET-MAD, with every mass set to 25 u, and four hydrogens on each face, which extra anions balance (two H₂O in an oxide). Restraints kept it within 21 Å, the anions apart, and each hydrogen on an anion near its face. That potential, with D3's dispersion, laid the sheet on the film and set the stack's height. Then r²SCAN+rVV10 relaxed its atoms for up to about eight steps at Γ, and r²SCAN at one other k-point lined up the sheet and the film's middle by the potentials at their atoms. The insulator's edges are medians over 6 cells of the glass alone, which PET-MAD quenched and r²SCAN relaxed. They are from PBE0 with 1/ε∞ of exact exchange, in one snapshot of PET-MAD's zero-point and 300 K vibrations. The sheet is cut from the 2H crystal, as r²SCAN+rVV10 relaxes that. Its edges are the free sheet's in HSE06, each moved as spin–orbit coupling moves r²SCAN's. The code is our DFT code, but for the crystal, the spin–orbit shifts and the glass's ε∞, which are VASP's.", "check_against_measurements": {"summary": "This method failed its check, against 20 barriers for holes by photoemission on MoS₂ and WS₂ of one or more layers. A change of insulator was 1.31 eV off (root mean square), where 0.5 was allowed and predicting no change gives 1.28. The values were 1.0 eV off, and the worst, one each of TiO₂ and ZnO, 2.5 eV. Three changes of channel on silica were 0.95 eV off, against 0.57. Six conduction edges by internal photoemission were from 0.4 eV too low to 1.4 eV too high. These figures are from before hydrogen was tethered to the anions in the melt. The channel's gap, which the barrier for electrons subtracts, is unchecked, as are the density, the permittivity and the bonds.", "properties": {}}, "known_limit": "Where our DFT code holds a lanthanide's 4f shell in the core, it uses pslibrary's PAW files with an added f projector. That projector was set by agreement with VASP, so a repeat in VASP isn't wholly independent.", "caveats": ["The barriers rest on the dipoles of the film's faces, which the potential and the assumed amount of hydrogen set, and the standard errors leave that out. The potential feels no long-range field, and nothing keeps a film unpolarised. So a stack's barriers are for the film's middle, between faces whose own can differ by 2 eV. An insulator that is grown on a sheet may meet it quite differently, and its screening of the sheet's gap isn't included.", "A stack has a gap if r²SCAN gives it over 0.3 eV at its one k-point. The others are averaged in, and the mean is unsound if they are the majority.", "The learned potential treated Nd as La. DFT has Nd with its 4f shell in the core, so the edges leave out any 4f levels.", "By our own rule, a cell is partly crystallised if its cations' strongest Bragg peak is over half a perfect crystal's. Glassy ones have 0.15 to 0.4 of it, and some lie between.", "The hybrid's gaps of these glasses can miss those of real films by about 2 eV either way. Silica's is 9.9 eV against a measured 8.9 (Afanas'ev and Stesmans, 2000).", "The quick quench leaves defects in some films, such as molecules of water, or silicon with under four anions."], "this_stack": {"electron_barrier_ev": 3.235, "hole_barrier_ev": 0.344, "r2scan_gap_at_one_k_point_ev": 0.647}, "mean_of_all_stacks": {"electron_barrier_ev": 2.948, "hole_barrier_ev": 0.632, "percent_with_a_gap": 93.75}, "partly_crystallised": false, "strongest_bragg_peak_of_the_cations": 0.404, "closest_pair_across_without_hydrogen": {"atoms": "Te–O", "angstrom": 3.39}, "hydrogens_on_no_anion": 0, "quench_ps": 14.7, "structure_from_learned_potential": {"lattice_angstrom": [[12.271, 0.0, 0.0], [-6.135, 10.627, 0.0], [0.0, 0.0, 25.725]], "sites_fractional": [["Mo", 0.1422, 0.6293, 0.0681], ["Te", 0.8092, 0.2974, 0.9964], ["Te", 0.8092, 0.2967, 0.1377], ["Mo", 0.3081, 0.9662, 0.0671], ["Te", 0.9741, 0.6305, 0.0007], ["Te", 0.9762, 0.6312, 0.1379], ["Mo", 0.1441, 0.1315, 0.0666], ["Te", 0.8091, 0.797, 0.9974], ["Te", 0.804, 0.7943, 0.1352], ["Mo", 0.3117, 0.4652, 0.0666], ["Te", 0.9764, 0.1304, 0.9966], ["Te", 0.9765, 0.1311, 0.136], ["Mo", 0.4807, 0.7969, 0.0668], ["Te", 0.1427, 0.4638, 0.9985], ["Te", 0.1406, 0.4594, 0.1357], ["Mo", 0.4777, 0.2997, 0.0668], ["Te", 0.1414, 0.9635, 0.9965], ["Te", 0.1447, 0.9666, 0.1368], ["Mo", 0.6396, 0.6271, 0.0662], ["Te", 0.3102, 0.2982, 0.9968], ["Te", 0.3111, 0.2987, 0.1365], ["Mo", 0.8091, 0.965, 0.0666], ["Te", 0.4772, 0.6307, 0.9956], ["Te", 0.4771, 0.6299, 0.1365], ["Mo", 0.645, 0.1315, 0.0672], ["Te", 0.3116, 0.7977, 0.9997], ["Te", 0.3124, 0.7994, 0.1356], ["Mo", 0.8074, 0.4614, 0.0681], ["Te", 0.4768, 0.1302, 0.9984], ["Te", 0.4772, 0.1326, 0.1365], ["Mo", 0.977, 0.8002, 0.068], ["Te", 0.6436, 0.4629, 0.9964], ["Te", 0.6422, 0.4644, 0.1375], ["Mo", 0.9729, 0.2953, 0.0667], ["Te", 0.6441, 0.9647, 0.9968], ["Te", 0.6435, 0.9639, 0.1375], ["O", 0.832, 0.7346, 0.5436], ["Nd", 0.1782, 0.6814, 0.6484], ["Nd", 0.7317, 0.8098, 0.2756], ["Nd", 0.1365, 0.75, 0.8889], ["O", 0.712, 0.487, 0.3997], ["O", 0.9108, 0.2948, 0.8347], ["O", 0.8299, 0.3004, 0.6051], ["Nd", 0.3596, 0.9293, 0.7883], ["O", 0.866, 0.4381, 0.3128], ["O", 0.0832, 0.2091, 0.7139], ["O", 0.3345, 0.6979, 0.4765], ["Nd", 0.6394, 0.298, 0.7775], ["Nd", 0.693, 0.4854, 0.2987], ["O", 0.1583, 0.0431, 0.3163], ["Nd", 0.7496, 0.627, 0.8511], ["O", 0.6862, 0.4318, 0.5875], ["O", 0.3217, 0.6373, 0.6942], ["Nd", 0.8066, 0.1022, 0.6248], ["O", 0.1364, 0.4296, 0.7884], ["O", 0.1995, 0.5309, 0.5981], ["O", 0.6328, 0.7586, 0.703], ["Nd", 0.5839, 0.5493, 0.7289], ["O", 0.5976, 0.3671, 0.7007], ["Nd", 0.5308, 0.0512, 0.3995], ["Nd", 0.2629, 0.2196, 0.755], ["O", 0.882, 0.0991, 0.5068], ["O", 0.3479, 0.894, 0.6991], ["Nd", 0.1916, 0.3962, 0.4109], ["O", 0.1038, 0.9813, 0.7527], ["O", 0.4008, 0.1495, 0.388], ["O", 0.6335, 0.9236, 0.441], ["O", 0.9777, 0.2938, 0.2709], ["Nd", 0.9681, 0.7652, 0.7242], ["Nd", 0.0572, 0.0533, 0.6505], ["Nd", 0.0496, 0.1523, 0.2843], ["O", 0.9574, 0.9375, 0.2416], ["O", 0.5569, 0.0237, 0.2988], ["O", 0.5811, 0.6483, 0.8115], ["O", 0.0392, 0.2238, 0.6095], ["O", 0.8909, 0.0407, 0.8167], ["Nd", 0.473, 0.3436, 0.615], ["Nd", 0.7595, 0.8757, 0.5055], ["Nd", 0.7654, 0.2222, 0.2869], ["O", 0.3651, 0.4382, 0.7405], ["O", 0.4041, 0.1487, 0.784], ["O", 0.2473, 0.9601, 0.8626], ["Nd", 0.1396, 0.0372, 0.4049], ["O", 0.8405, 0.723, 0.3152], ["O", 0.0815, 0.8604, 0.6471], ["Nd", 0.345, 0.6051, 0.7852], ["O", 0.8178, 0.3755, 0.4975], ["Nd", 0.0726, 0.8363, 0.2893], ["O", 0.7875, 0.639, 0.6787], ["O", 0.485, 0.4035, 0.3314], ["Nd", 0.8531, 0.7245, 0.4061], ["O", 0.1994, 0.7174, 0.8095], ["Nd", 0.3395, 0.1078, 0.5055], ["O", 0.1993, 0.1911, 0.8474], ["O", 0.6709, 0.7005, 0.446], ["O", 0.6168, 0.5964, 0.2508], ["Nd", 0.4062, 0.5065, 0.2769], ["O", 0.7302, 0.0283, 0.7127], ["O", 0.2008, 0.9074, 0.4735], ["Nd", 0.4961, 0.7156, 0.4085], ["O", 0.0631, 0.1893, 0.3776], ["O", 0.5448, 0.3274, 0.4988], ["Nd", 0.4807, 0.3716, 0.4216], ["O", 0.5559, 0.7506, 0.5555], ["O", 0.0356, 0.5197, 0.8869], ["Nd", 0.0567, 0.8036, 0.5476], ["O", 0.0683, 0.4996, 0.3939], ["O", 0.5357, 0.7421, 0.3162], ["Nd", 0.6503, 0.2208, 0.5467], ["O", 0.5364, 0.3932, 0.8388], ["Nd", 0.4513, 0.8714, 0.5317], ["O", 0.6, 0.2713, 0.2742], ["Nd", 0.243, 0.4121, 0.6579], ["O", 0.2839, 0.5302, 0.3413], ["Nd", 0.0995, 0.195, 0.5283], ["O", 0.8252, 0.3334, 0.7335], ["Nd", 0.3044, 0.0085, 0.6417], ["O", 0.2995, 0.5185, 0.8738], ["O", 0.0114, 0.6024, 0.7083], ["O", 0.2678, 0.2878, 0.2661], ["O", 0.3112, 0.963, 0.2584], ["O", 0.3982, 0.5026, 0.4455], ["O", 0.957, 0.642, 0.4636], ["O", 0.0685, 0.8273, 0.3767], ["O", 0.2537, 0.2181, 0.46], ["O", 0.8435, 0.7893, 0.7909], ["O", 0.8284, 0.0148, 0.3178], ["O", 0.9247, 0.9341, 0.4352], ["O", 0.4882, 0.8392, 0.7748], ["O", 0.3882, 0.843, 0.3806], ["Nd", 0.9073, 0.1949, 0.7577], ["Nd", 0.6994, 0.8672, 0.7829], ["Nd", 0.3573, 0.5456, 0.5319], ["O", 0.2848, 0.6081, 0.2415], ["Nd", 0.9869, 0.4992, 0.7899], ["Nd", 0.0885, 0.5023, 0.2996], ["Nd", 0.8159, 0.4584, 0.6595], ["O", 0.5052, 0.0592, 0.4882], ["O", 0.2754, 0.8434, 0.5822], ["O", 0.7512, 0.1991, 0.3796], ["Nd", 0.0964, 0.3343, 0.867], ["O", 0.5559, 0.134, 0.8504], ["Nd", 0.026, 0.9667, 0.8351], ["O", 0.1545, 0.0387, 0.5641], ["Nd", 0.7502, 0.5299, 0.5089], ["Nd", 0.847, 0.0722, 0.4042], ["O", 0.7931, 0.5153, 0.7964], ["Nd", 0.512, 0.8492, 0.6809], ["Nd", 0.8567, 0.416, 0.4079], ["O", 0.6003, 0.0056, 0.5983], ["O", 0.5029, 0.5346, 0.6419], ["O", 0.1667, 0.7157, 0.3132], ["Nd", 0.0021, 0.4296, 0.5501], ["Nd", 0.1741, 0.7317, 0.4179], ["O", 0.964, 0.7593, 0.876], ["Nd", 0.3817, 0.8061, 0.2933], ["O", 0.9958, 0.597, 0.5891], ["O", 0.4512, 0.1497, 0.5855], ["O", 0.3055, 0.3597, 0.5755], ["Nd", 0.3755, 0.171, 0.8729], ["Nd", 0.7012, 0.7194, 0.6191], ["O", 0.2867, 0.1885, 0.6659], ["O", 0.14, 0.3952, 0.4976], ["O", 0.8492, 0.9378, 0.6153], ["Nd", 0.379, 0.1904, 0.2958], ["H", 0.5211, 0.0651, 0.2788], ["H", 0.3251, 0.9715, 0.2214], ["H", 0.9762, 0.9433, 0.205], ["H", 0.2745, 0.6205, 0.2053], ["H", 0.615, 0.1332, 0.8748], ["H", 0.9562, 0.4605, 0.9026], ["H", 0.3605, 0.5474, 0.9014], ["H", 0.4948, 0.4425, 0.8357]]}, "structure_after_r2scan": {"lattice_angstrom": [[12.271, 0.0, 0.0], [-6.135, 10.627, 0.0], [0.0, 0.0, 25.725]], "sites_fractional": [["Mo", 0.1249, 0.6143, 0.0674], ["Te", 0.7908, 0.2832, 0.9976], ["Te", 0.7905, 0.2813, 0.1389], ["Mo", 0.2894, 0.949, 0.0669], ["Te", 0.9555, 0.6159, 0.9996], ["Te", 0.9583, 0.6163, 0.1378], ["Mo", 0.1265, 0.1166, 0.0675], ["Te", 0.7907, 0.7816, 0.9975], ["Te", 0.7889, 0.7812, 0.1383], ["Mo", 0.2892, 0.4474, 0.0675], ["Te", 0.9579, 0.1163, 0.9981], ["Te", 0.9582, 0.1166, 0.1371], ["Mo", 0.4588, 0.7838, 0.0673], ["Te", 0.1236, 0.4479, 0.9969], ["Te", 0.123, 0.4474, 0.1379], ["Mo", 0.4589, 0.2858, 0.0677], ["Te", 0.1229, 0.9491, 0.9971], ["Te", 0.1261, 0.9507, 0.1378], ["Mo", 0.626, 0.6143, 0.0682], ["Te", 0.2916, 0.2829, 0.9972], ["Te", 0.2915, 0.283, 0.1384], ["Mo", 0.7895, 0.9476, 0.0676], ["Te", 0.459, 0.6152, 0.9985], ["Te", 0.458, 0.6148, 0.1372], ["Mo", 0.6263, 0.1155, 0.0677], ["Te", 0.2906, 0.782, 0.9973], ["Te", 0.2915, 0.7838, 0.1365], ["Mo", 0.7882, 0.4467, 0.0689], ["Te", 0.4587, 0.1172, 0.9984], ["Te", 0.4581, 0.1168, 0.1367], ["Mo", 0.9574, 0.7851, 0.0683], ["Te", 0.626, 0.4498, 0.9976], ["Te", 0.6236, 0.4488, 0.1399], ["Mo", 0.957, 0.2839, 0.0677], ["Te", 0.6252, 0.9493, 0.9971], ["Te", 0.6243, 0.9484, 0.1381], ["O", 0.8248, 0.7281, 0.5282], ["Nd", 0.1725, 0.6645, 0.6414], ["Nd", 0.74, 0.8142, 0.3037], ["Nd", 0.1168, 0.7621, 0.8795], ["O", 0.7137, 0.4948, 0.4138], ["O", 0.9529, 0.3147, 0.8333], ["O", 0.8369, 0.2912, 0.6089], ["Nd", 0.3732, 0.9328, 0.7898], ["O", 0.8685, 0.4479, 0.3212], ["O", 0.0878, 0.2088, 0.7169], ["O", 0.3278, 0.6906, 0.4783], ["Nd", 0.6456, 0.3077, 0.7771], ["Nd", 0.6953, 0.4953, 0.3149], ["O", 0.1626, 0.0608, 0.3203], ["Nd", 0.7593, 0.6413, 0.8371], ["O", 0.6855, 0.4029, 0.5913], ["O", 0.3349, 0.6627, 0.6868], ["Nd", 0.816, 0.0916, 0.6158], ["O", 0.1615, 0.4591, 0.7743], ["O", 0.1868, 0.5103, 0.5988], ["O", 0.6255, 0.7593, 0.6884], ["Nd", 0.5928, 0.5508, 0.7131], ["O", 0.5988, 0.3646, 0.7008], ["Nd", 0.5388, 0.059, 0.4029], ["Nd", 0.2791, 0.2175, 0.7454], ["O", 0.8776, 0.1049, 0.5142], ["O", 0.3901, 0.9465, 0.7039], ["Nd", 0.2022, 0.4071, 0.4173], ["O", 0.1057, 0.9831, 0.7367], ["O", 0.4028, 0.1571, 0.3942], ["O", 0.6355, 0.9426, 0.4435], ["O", 0.9791, 0.3042, 0.2741], ["Nd", 0.9755, 0.7537, 0.717], ["Nd", 0.0591, 0.0422, 0.6504], ["Nd", 0.0486, 0.1614, 0.2909], ["O", 0.9463, 0.9356, 0.2526], ["O", 0.5613, 0.0335, 0.303], ["O", 0.5878, 0.6425, 0.7961], ["O", 0.0449, 0.2126, 0.6125], ["O", 0.8757, 0.0338, 0.8072], ["Nd", 0.4701, 0.3349, 0.6056], ["Nd", 0.7547, 0.8821, 0.5007], ["Nd", 0.7694, 0.2363, 0.2966], ["O", 0.3728, 0.4323, 0.7293], ["O", 0.4076, 0.1503, 0.7836], ["O", 0.2805, 0.9639, 0.871], ["Nd", 0.1421, 0.0597, 0.4069], ["O", 0.857, 0.7237, 0.3301], ["O", 0.0883, 0.8446, 0.6404], ["Nd", 0.374, 0.6113, 0.7688], ["O", 0.8128, 0.3579, 0.4986], ["Nd", 0.0771, 0.8482, 0.3039], ["O", 0.7947, 0.6387, 0.6687], ["O", 0.484, 0.4115, 0.341], ["Nd", 0.8716, 0.738, 0.4202], ["O", 0.1586, 0.7461, 0.7974], ["Nd", 0.3375, 0.0996, 0.5062], ["O", 0.2066, 0.1923, 0.837], ["O", 0.6891, 0.7489, 0.4235], ["O", 0.6292, 0.611, 0.2649], ["Nd", 0.415, 0.5217, 0.2873], ["O", 0.748, 0.0322, 0.7036], ["O", 0.2194, 0.8837, 0.4907], ["Nd", 0.4905, 0.7216, 0.4116], ["O", 0.0696, 0.2064, 0.3813], ["O", 0.538, 0.3333, 0.5099], ["Nd", 0.4811, 0.3739, 0.4311], ["O", 0.5589, 0.7514, 0.5466], ["O", 0.0264, 0.5464, 0.8814], ["Nd", 0.0462, 0.7995, 0.5483], ["O", 0.0745, 0.4988, 0.3996], ["O", 0.5315, 0.7535, 0.3202], ["Nd", 0.6477, 0.2073, 0.5524], ["O", 0.5601, 0.3995, 0.8441], ["Nd", 0.4491, 0.8743, 0.5276], ["O", 0.6031, 0.2852, 0.283], ["Nd", 0.2251, 0.3826, 0.6538], ["O", 0.2962, 0.5513, 0.3502], ["Nd", 0.1024, 0.1898, 0.5297], ["O", 0.825, 0.3296, 0.7375], ["Nd", 0.3037, 0.0011, 0.6414], ["O", 0.3222, 0.5464, 0.863], ["O", 0.0107, 0.5887, 0.7018], ["O", 0.2742, 0.305, 0.2702], ["O", 0.3126, 0.9715, 0.2668], ["O", 0.4093, 0.5114, 0.4518], ["O", 0.9645, 0.632, 0.4637], ["O", 0.086, 0.851, 0.3901], ["O", 0.26, 0.2233, 0.464], ["O", 0.8503, 0.7946, 0.7752], ["O", 0.8363, 0.032, 0.3263], ["O", 0.9412, 0.9583, 0.443], ["O", 0.4946, 0.8383, 0.7728], ["O", 0.3901, 0.8517, 0.3865], ["Nd", 0.9081, 0.1953, 0.7528], ["Nd", 0.7001, 0.8657, 0.7658], ["Nd", 0.3571, 0.5467, 0.5361], ["O", 0.2859, 0.6131, 0.2491], ["Nd", 0.9989, 0.5059, 0.7853], ["Nd", 0.0944, 0.5094, 0.3097], ["Nd", 0.8135, 0.4441, 0.6614], ["O", 0.5076, 0.0674, 0.4891], ["O", 0.3167, 0.8391, 0.5963], ["O", 0.7581, 0.2108, 0.3855], ["Nd", 0.1443, 0.3509, 0.8465], ["O", 0.5645, 0.1335, 0.8427], ["Nd", 0.0177, 0.9744, 0.8166], ["O", 0.1519, 0.0319, 0.5622], ["Nd", 0.7595, 0.5111, 0.5167], ["Nd", 0.8543, 0.0919, 0.4109], ["O", 0.8077, 0.5276, 0.7878], ["Nd", 0.5066, 0.8637, 0.6708], ["Nd", 0.8661, 0.4283, 0.4134], ["O", 0.6087, 0.0046, 0.5915], ["O", 0.5194, 0.535, 0.6272], ["O", 0.1634, 0.7206, 0.3194], ["Nd", 0.994, 0.4135, 0.5505], ["Nd", 0.18, 0.7316, 0.4249], ["O", 0.9566, 0.7968, 0.8722], ["Nd", 0.3808, 0.8153, 0.301], ["O", 0.9866, 0.5887, 0.5803], ["O", 0.4439, 0.1358, 0.5842], ["O", 0.299, 0.3515, 0.574], ["Nd", 0.3821, 0.172, 0.8667], ["Nd", 0.7044, 0.7219, 0.6102], ["O", 0.2861, 0.1866, 0.6586], ["O", 0.1367, 0.3871, 0.4999], ["O", 0.8636, 0.9309, 0.6082], ["Nd", 0.3838, 0.2066, 0.3049], ["H", 0.5232, 0.076, 0.2852], ["H", 0.326, 0.9843, 0.2298], ["H", 0.9485, 0.9247, 0.2157], ["H", 0.2679, 0.6165, 0.213], ["H", 0.6242, 0.1258, 0.8645], ["H", 0.9769, 0.4558, 0.8854], ["H", 0.3975, 0.5675, 0.8825], ["H", 0.5178, 0.4438, 0.8319]]}, "definitions": "The barrier for holes is the channel's valence edge less the insulator's, and that for electrons is the insulator's conduction edge less the channel's. By our own rule, the glass's valence edge passes over one filled level for every 20 anions, which in oxides usually puts it 0.2 to 0.7 eV under the highest, and with nitrogen can put it further. Its conduction edge passes over up to as many empty levels that are spread over fewer than ten atoms.", "run_times": ["r²SCAN and HSE06 on the channel in our DFT code, 2 runs (3 to 12 atoms): 17 to 235 s each on 16 vCPUs (AMD EPYC, Intel Xeon).", "melt, quench and vibrations of the glass with PET-MAD, 6 runs (95 atoms): 1,860 to 2,078 s each on 4 vCPUs (AMD EPYC).", "r²SCAN relaxation of the glass in our DFT code, 6 runs (95 atoms): 143 to 691 s each on 16 vCPUs (AMD EPYC, Intel Xeon).", "levels of the glass in our DFT code, once with HSE06 and twice with dielectric-dependent PBE0, 6 runs (95 atoms): 255 to 420 s each on 16 vCPUs (AMD EPYC, Intel Xeon).", "melt and quench of the film with PET-MAD, 16 runs (137 atoms): 1,646 to 2,741 s each on 4 vCPUs (AMD EPYC).", "relaxation of the sheet on the film with PET-MAD and D3, 16 runs (173 atoms): 263 to 683 s each on 4 vCPUs (AMD EPYC, Intel Xeon).", "r²SCAN+rVV10 relaxation of the stack in our DFT code, 16 runs (173 atoms): 135 to 342 s each on 16 vCPUs (AMD EPYC, Intel Xeon)."]}